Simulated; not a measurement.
{"formula": "RbPuSn2F8", "space_group": "P2/m", "property": "Mössbauer parameters", "of": {"nucleus": "119Sn"}, "method": {"name": "r²SCAN+rVV10", "program": "dft", "known_error": "In our tests its isomer shifts missed 27 measured ones by 0.12 mm/s on average, and its splittings were typically a quarter off, and too large for tin(II)."}, "notes": ["The parameters are for atoms at rest. Velocities are for the γ ray of 23.87 keV. The splitting has the sign of eQVzz, for the excited level's tabulated quadrupole moment Q of −132 mb (Stone, IAEA, INDC(NDS)-0833, 2021).", "The hyperfine field rests on the calculated magnetic order, leaves out its orbital and dipolar parts, and isn't given as a value. At Sb in Pd₂MnSb it was 15% too large (Phys. Rev. C 13, OSTI 7362589).", "The isomer shift is against CaSnO₃ or SnO₂, from the density at the nucleus by a straight line that is fitted to the measured shifts of 27 sites. How well it ranks similar crystals hasn't been tested.", "Spin–orbit coupling is left out, which can move the gradients at and beside Pu and Sn. In our tests it moved some heavy elements' by next to nothing, and Bi's in Bi₂Se₃ by over half.", "The gradients are those of the magnetic state, whose order, uneven filling of the orbitals or slight distortion can give a site a gradient or an asymmetry that the structure's symmetry forbids.", "The remaining notes are on the crystal's structure and ground state.", "A partly filled 5f shell has several states in r²SCAN, and a calculation can end in one that is up to 0.1 eV per atom above the lowest, with another gap and another ranking of the magnetic orders.", "r²SCAN puts the filled 5f levels of plutonium too high and the empty ones too low, so the real gap may be much wider than r²SCAN's, as it was by 1.5 to 2 eV in our tests of three dioxides.", "With spin–orbit coupling a gap in r²SCAN+rVV10 is usually too narrow, so it needn't be nearer the real one than the gap without.", "r²SCAN+rVV10 can choose the wrong magnetic order, or give one to a crystal that really has none."], "caution": "The crystal's structure or ground state is in some doubt; see the notes after the results.", "structure": {"cell": {"a": 6.319, "b": 4.245, "c": 7.691, "beta": 93.13}, "sites": [["Rb", "1a", 0, 0, 0], ["Pu", "1c", 0, 0, 0.5], ["Sn", "2n", 0.4531, 0.5, 0.748], ["F", "2m", 0.2464, 0, 0.3057], ["F", "2m", 0.2986, 0, 0.7293], ["F", "2n", 0.1076, 0.5, 0.6396], ["F", "2n", 0.2972, 0.5, 0.9803]], "relaxed_in": "r²SCAN+rVV10", "starting_structure": "a calculated one from the Alexandria database"}, "values": {"sites": {"Sn": {"isomer_shift_mm_per_s": 3.81, "quadrupole_splitting_mm_per_s": 1.72, "Vzz_1e21_V_per_m2": -20.7, "asymmetry": 0.01, "Vzz_axis": "at 15° to its shortest bond (to F)", "contact_hyperfine_field_T": null}}}, "ground_state": {"method": "r²SCAN+rVV10", "program": "dft", "energy_above_hull_meV_per_atom": 81, "magnetic_order": "ferromagnetic", "kind_of_order_is_decided_in_this_method": false}, "notes_on_the_results": {"notes": ["At Sn the calculation gives a contact hyperfine field of −1.0 T, counted as positive along the crystal's net spin moment.", "By Löwdin's projections, Sn's valence shell holds 1.75 s and 1.07 p electrons, of which the p orbital along the axis of Vzz holds 0.46 electrons, and the two across it 0.30 each on average. These counts move charge from anions to cations, so they compare only between sites with like neighbours, and to about 0.03 electron. In our tests an imbalance of under 0.2 electron followed the gradient poorly. In a few test crystals an s electron was worth about +3.6 mm/s of shift, and a p electron −0.4.", "The remaining notes are on the crystal's structure and ground state.", "The crystal's relaxation moved far from the starting structure.", "The ground state's moments on plutonium are the spins alone, without the orbital moments that spin–orbit coupling brings. The real moments on plutonium, and their order, may be quite different, or they may vanish.", "The magnetic order is undecided, since the lowest states are too close to rank with confidence.", "The gap depends on the order: in r²SCAN+rVV10 and on the same k-points, another state, with opposed spins and no net moment, has a gap that is 0.08 eV wider."]}, "run_times": {"this_property": ["r²SCAN+rVV10 single point with electric field gradients (12 atoms, 210 k-points, spin-polarised): 2.0 min on 16 vCPUs (Intel Xeon).", "r²SCAN+rVV10 single point (12 atoms, 210 k-points, spin-polarised): 44 s on 16 vCPUs (Intel Xeon).", "Together these used 44 vCPU-minutes."]}}